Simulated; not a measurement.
{"formula": "MgBeO2", "space_group": "Pna2_1", "property": "point defect", "of": {"defect": "N on O's site", "site": ["O", "4a", 0.1083, 0.1504, 0.4261]}, "method": {"name": "r²SCAN supercell at one k-point, searched from several starting structures in PBEsol, relaxed in VASP, given its energies by single points in our DFT code, corrected for its size, and set against HSE06's band edges", "program": "VASP 6.6.1 for the supercells' structures, with our DFT code for their energies, our DFT code for the band edges and the permittivity, and pydefect 0.10.1 for the correction", "known_error": "Twenty-four acceptors' levels were 0.26 eV from measured ones on average, and mostly too deep; formation energies were 0.5 eV off for Schottky and Frenkel pairs, nearly all in halides, and a like calculation of neutral oxygen vacancies was 0.8 eV off. All those tests but the oxygen vacancies' had VASP's energies for the supercells, and not our DFT code's. The cells weren't relaxed again in our DFT code, which would usually change the energies only slightly. A capture's relaxation and emission peak are more sensitive to that."}, "notes": ["The remaining notes are on the crystal's structure and ground state.", "The gap in r²SCAN is typically 20 to 30% too narrow, by our tests."], "caution": "Some of these results are doubtful; see the notes after them.", "values": {"host_band_gap_eV": 6.55, "stable_charges": null, "transition_levels": [{"charges": "+3/+2", "above_valence_band_eV": null, "below_conduction_band_eV": null}, {"charges": "+2/+1", "above_valence_band_eV": null, "below_conduction_band_eV": null}, {"charges": "+1/0", "above_valence_band_eV": null, "below_conduction_band_eV": null}, {"charges": "0/-1", "above_valence_band_eV": 2.85, "below_conduction_band_eV": 3.7}], "formation_energy_with_fermi_level_at_valence_band_top_eV": {"+3": null, "+2": -0.16, "+1": null, "0": 2.22, "-1": 5.07}, "formation_energy_with_fermi_level_in_mid_gap_eV": 1.79, "growth_for_these_energies": {"favours_the_defect": "most", "chemical_potentials_from_elements_at_0_K_eV": {"N": -1.03, "O": -4.61}, "in_equilibrium_with": ["the phases into which the crystal would decompose, in its place", "N₂ gas at 1000 K and 1 bar", "solid BeO from the Materials Project", "solid Be₃N₂ from the Materials Project"]}, "unpaired_electrons": {"+3": null, "+2": 1, "+1": null, "0": 1, "-1": 0}, "capture_of_a_carrier": {"charge_before": 0, "captures": "electron", "zero_phonon_line_eV": 3.7, "relaxation_energy_eV": null, "mean_phonon_energy_meV": null, "huang_rhys_factor": null, "classical_barrier_to_nonradiative_capture_eV": null, "emission_peak_if_radiative_eV": null, "emission_width_at_300_K_eV": null}}, "structure": {"cell": {"a": 5.135, "b": 6.017, "c": 4.679}, "sites": [["Mg", "4a", 0.099, 0.1213, 0], ["Be", "4a", 0.0703, 0.6247, 0.0152], ["O", "4a", 0.0468, 0.5982, 0.3634], ["O", "4a", 0.1083, 0.1504, 0.4261]], "relaxed_in": "r²SCAN", "starting_structure": "a calculated one from the Alexandria database"}, "ground_state": {"method": "r²SCAN", "program": "our DFT code", "energy_above_hull_meV_per_atom": 103, "magnetic_order": "none"}, "notes_on_the_results": {"notes": ["Charges from +3 to −1 were calculated, in a supercell of 128 atoms whose images lie 11.1 Å apart. There, at one mean-value k-point, away from Γ, VASP relaxed 20 defect structures with PBEsol, and then, with r²SCAN, the best at each charge that the defect held. A relaxation stops, often at its first step in the second functional, once it is predicted to gain under 4 meV more in the first or 8 meV in the second, and that gain is counted. One that runs out of steps may have up to 50 meV left. The size correction (after Kumagai and Oba) uses a static permittivity of 6.5 to 7.8 by axis. Of two sites it is on the one that is lowest at a charge of −1, by 0.49 eV in PBEsol. Its other charges were started only there, and on another site its levels may differ.", "Aligned by the mean electrostatic potential, HSE06's valence-band top lies 0.84 eV below r²SCAN's, and its conduction-band bottom 0.15 eV above r²SCAN's, whose gap is 5.56 eV with the supercell's settings. Unless it is said below, a deep level stays put while those edges move, so its depth changes by that edge's shift.", "The formation energies and levels are from single points in our DFT code with r²SCAN, at the same k-point, on the structures that VASP relaxed: the perfect cell's and the defect's at charges of +3, +2, +1, 0 and −1. The elements' energies are our DFT code's too, as the chemical potentials are. The structures, the spins, the orbitals that decide which states count and the relaxation that follows a capture are VASP's. So are r²SCAN's own gap and band edges above, and the energy by which the perfect crystal traps a carrier, which therefore compares only roughly with the energies here.", "At a charge of −1, it has 2 Be at 1.67 Å and 3 Mg at 1.98 to 2.31 Å, where O had 2 Be at 1.70 Å and 2 Mg at 1.99 Å. At a charge of 0, with one unpaired electron and 71% of the atoms' spin on one N, it has 2 Be at 1.72 Å and 2 Mg at 2.08 to 2.13 Å, where O had 2 Be at 1.70 Å and 2 Mg at 1.99 Å. At a charge of +1, with two unpaired electrons and 69% of the atoms' spin on one N, it has 2 Be at 1.75 to 1.91 Å and 2 Mg at 2.19 to 2.35 Å, where O had 2 Be at 1.70 Å and 2 Mg at 1.99 Å. At a charge of +2, with one unpaired electron and 70% of the atoms' spin on one N, it has 1 O at 1.43 Å and 1 Be at 1.69 Å, where O had 2 Be at 1.70 Å and 2 Mg at 1.99 Å (of which 2 Mg are now 2.20 to 3.37 Å away and 1 Be is now 2.52 Å away), and lies 1.0 Å off the site, and one Be atom has moved 0.8 Å off its site. At a charge of +3, it has 2 O at 1.43 to 1.60 Å and 1 Be at 1.61 Å, where O had 2 Be at 1.70 Å and 2 Mg at 1.99 Å (of which 2 Mg are now 2.22 to 3.44 Å away and 1 Be is now 3.25 Å away), and lies 1.4 Å off the site, and one Be atom has moved 1.0 Å off its site.", "These energies put the crystal 103 meV per atom above its competing phases of other formulas, so it is taken as level with them, which narrows the chemical potentials' range or fixes them.", "At a charge of 0 the defect can capture an electron from the conduction-band bottom, which frees 3.70 eV. The energy that the atoms then give to phonons is too sensitive to the small forces that were left on the initial structure, so it isn't given, and nor is what follows from it. Any error in HSE06's gap passes into these energies.", "N₂ and O₂ are taken as no richer than at 1000 K and 1 bar, and all else is at 0 K. With the Fermi level near enough to the valence-band top, or less than 1.48 eV below the conduction-band bottom, its energy is below zero, so it would form until it had pushed the Fermi level back. No growth is in equilibrium with so unstable a crystal. Its own atoms' chemical potentials are on average 0.10 eV higher than those that are used, and one element's may be many times that, which would shift the formation energies, but not the levels.", "The size correction reaches 2.2 eV, so the energy at a charge of +3 is less sure. By this method, the last hole at a charge of +3 and +2 is bound hardly more deeply, if at all, than one that traps itself in the perfect crystal, which gains 0.82 eV with its self-interaction avoided. So it may belong or pass to the host, and those charges may not be stable. Each charge's spin was chosen at a k-point that splits degenerate levels, and in PBEsol unless another came close there, so a higher one may be the true one. Only the nearest neighbours are listed, so longer bonds may be left out. HSE06 often makes so wide a gap too narrow, by a few tenths of an eV or, in the widest, by over 2 eV, so levels may lie further from one edge or both than is given, and one just inside the true gap may be missed. The edges' error also passes into the formation energies of charged states, and of those with a shallow or localised carrier.", "With two or more holes, this defect may have a lower structure than the search found, since the atoms around it can then bond or move in more ways than were tried. So the values that this is likeliest to change aren't given, and the others are for the structures that were found."]}, "run_times": {"this_property": ["Our DFT code, r²SCAN single point (16 atoms, 72 k-points): 13 s on 4 vCPUs (Intel Xeon).", "Our DFT code, HSE06 single point with band energies (16 atoms, 36 k-points, bands at 1 k-point): 20 s on 16 vCPUs (Intel Xeon).", "Our DFT code, r²SCAN single point with band energies (16 atoms, 180 k-points, bands at 4 k-points): 17 s on 4 vCPUs (Intel Xeon).", "Our DFT code, r²SCAN DFPT Γ-point phonons, permittivity and Born charges with their ground state (16 atoms, 72 k-points, further k-points of its own for the field's response): 23 s on 16 vCPUs (AMD EPYC).", "pydefect, finite-size charge corrections, 23 runs: 2 to 3 s each on 4 vCPUs (AMD EPYC), summing to 55 s.", "Our DFT code, r²SCAN single point, 6 runs (128 atoms, 1 k-point): from 31 s (charged cell) to 93 s (spin-polarised, charged cell) on 4 vCPUs (Intel Xeon), summing to 5.8 min.", "Its runs, timed or not, include those on the perfect crystal, and any on an element, but not those behind its hull of competing phases."]}}